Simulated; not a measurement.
{"formula": "SrGaO(BO3)", "space_group": "Pccn", "property": "core-level shift in X-ray photoemission", "of": {"line": "Ga 2p", "reference": "gallium, in space group 64"}, "method": {"name": "r²SCAN without spin–orbit coupling, with a core electron taken out of one atom in a supercell of 112 atoms, and the valence electrons relaxed (ΔSCF). Our own script subtracts the reference crystal's result", "program": "VASP 6.6.1, with our DFT code and pydefect 0.10.1 for a charged supercell's images", "known_error": "In our tests on 16 lines of oxides with a gap, 11 shifts were 0.4 to 1.5 eV above the measured ones, by 1.1 on average, and the others, which were Ti's and those of the narrow-gap Bi₂O₂Se, were up to 0.8 below them."}, "notes": ["The hole leaves the supercell charged. The screening part includes a correction of +0.60 eV for its periodic images, with the electrons' permittivity of 2.6 to 2.8 that our DFT code gives in r²SCAN.", "Counted from the valence band's top, as the known error's measurements of such crystals are too, a shift tells as much of that top as of the atom's charge. Counted from the Fermi level, as most spectra are, the line would lie higher by up to that top's real distance from the conduction band. The top is r²SCAN's, whose error differs between kinds of state, so a small shift between two crystals with unlike tops may be the functional's.", "A positive shift is a higher binding energy than the reference's. The initial-state part is from the level's depth in the ground state, and the screening part is positive where the hole is screened less well than in the reference. Satellites, vibrations and surfaces are left out.", "The level's depth is from the crystal's own cell, and the screening part from two runs of the supercell with the same settings, with the hole and without. There the hole's atom is a species of its own, and the others may have softer PAW files.", "The reference was calculated at its measured structure.", "The remaining notes are on the crystal's structure and ground state.", "The gap in r²SCAN is typically 20 to 30% too narrow, by our tests."], "values": {"binding_energy_from_the_valence_band_top_eV": 1115.43, "binding_energy_shift_eV": -0.97, "initial_state_part_eV": -3.49, "screening_part_eV": 2.52, "counted_from": "the valence band's top", "reference_counted_from": "the Fermi level"}, "structure": {"cell": {"a": 8.943, "b": 15.324, "c": 5.809}, "sites": [["Sr", "8e", 0.1171, 0.1489, 0.1121], ["Ga", "8e", 0.2387, 0.5512, 0.1292], ["B", "8e", 0.019, 0.6437, 0.8671], ["O", "8e", 0.0708, 0.6177, 0.0818], ["O", "8e", 0.0969, 0.6236, 0.6676], ["O", "8e", 0.1113, 0.1893, 0.6484], ["O", "8e", 0.2259, 0.0196, 0.8812]], "relaxed_in": "r²SCAN", "starting_structure": "a measured one from the Crystallography Open Database"}, "ground_state": {"method": "r²SCAN", "program": "our DFT code", "energy_above_hull_meV_per_atom": 0, "magnetic_order": "none"}, "run_times": {"this_property": ["Our DFT code, r²SCAN DFPT permittivity and Born charges with their ground state (56 atoms, 12 k-points, further k-points of its own for the field's response): 64 s on 16 vCPUs (AMD EPYC).", "pydefect, image-charge correction: 2 s on 4 vCPUs (AMD EPYC).", "Its runs, timed or not, include those on its reference."]}}